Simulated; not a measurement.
{"material": "amorphous SiO₂/largely crystalline HfO₂ with an oxide layer of 75% Mg and 25% Ba", "family": "dipole layers between amorphous silica and largely crystalline hafnia", "design": {"dopant": "Mg", "codopant": "Ba", "share": 25}, "added_cations_1e14_per_cm2": {"Ba": 1.81, "Mg": 5.44}, "method": "Learned potentials made this structure. NEP89 quenched the two films, and PET-MAD relaxed them, and then, with every mass set to 25 u, melted the middle of the stack at 5000 K, held it at 3200 K for 4.5 ps, cooled it to 1400 K in 9 ps and then to 100 K, and relaxed it. r²SCAN at 500 eV (PAW, Γ point, dipole correction) then relaxed it for up to 12 steps, towards 0.12 eV/Å. Atoms tagged 0 stayed where the potentials put them, and those tagged 2 moved as one body. The undoped stacks' and crystalline oxides' values were calculated beforehand in the DFT code, with the same PAW files. A threshold shift is the vacuum step of a blank, which is the same stack with a layer of HfO₂, less this stack's.", "check_against_measurements": "This method missed its check: for six elements, differences between mean shifts were 0.32 V off, where 0.25 was allowed and predicting no change gives 0.44. That supports a large change's direction, and not its size. The other quantities are unchecked. No measured shift was compared for Ba.", "limits": "There is no silicon channel, gate metal or fixed charge, and the layer was put at the interface by hand. The potentials have no explicit long-range electrostatics. PET-MAD's energies favour large dipoles more than r²SCAN's do, so it probably exaggerates differences between layers. The slab's free faces can set its gap. The melt's height is fixed by an assumed volume for each oxide, which the added thickness mostly repeats.", "note": "This is one small glass. Its step scatters from glass to glass by 0.6 to 1.2 V, depending on the layer, so only the mean of many is a prediction. A state's shares are as the DFT code divides it among the atoms, and another division would give other shares.", "zero_of_the_shifts": "The blank only adds HfO₂ to HfO₂, which should shift nothing, yet its vacuum step lies 0.26 ± 0.05 V from that of the stack with no layer, for an unknown cause. So the zero of these shifts is unsure by about that much, and those from the blank were mostly more negative than the measured ones.", "threshold_shift_of_all_cells_V": {"mean": -0.705, "standard_error": 0.079, "cells": 128, "mean_from_the_stack_with_no_layer": -0.441}, "r2SCAN": {"vacuum_step_hafnia_less_silica_eV": -1.188, "slab_gap_eV": 4.333, "highest_filled_state_shares": {"Si": 0.04, "O": 0.95, "Hf": 0.0, "Ba": 0.0, "Mg": 0.01}, "lowest_empty_state_shares": {"Si": 0.0, "O": 0.4, "Hf": 0.6, "Ba": 0.0, "Mg": 0.0}, "threshold_shift_V": 0.567, "largest_force_left_eV_per_angstrom": 0.095, "dopants": {"Ba": {"effective_coordination_number": 6.42, "oxygen_bond_angstrom": 2.701, "share_of_its_oxygens_on_Si": 0.57, "share_of_its_oxygens_on_Hf": 0.64}, "Mg": {"effective_coordination_number": 4.36, "oxygen_bond_angstrom": 2.018, "share_of_its_oxygens_on_Si": 0.75, "share_of_its_oxygens_on_Hf": 0.42}}, "Si_O_Si_bridges": 38, "oxygens_on_one_Si": 20, "O_O_bonds": 0}, "structure_from_the_learned_potentials": {"cell_angstrom": [10.5, 10.5, 29.0], "elements": "Si O O Si Si O O O O Si O O O Si O Si O Si O O O O Si O Si Si Si Si O O Si O O O Si Si Si Si O O O O Si O O O Si O O O O O O O O Si O O O O O O O O O Si O Si O Si O Si O O O Hf O O Hf O Hf Hf Hf O O Hf Hf O Hf O O O Hf O Hf O O O O O Hf Hf O O Hf O Hf O O O O O O Hf Hf O O Hf O O O O O Hf O Hf O O O Hf O Hf O O O Hf Hf O O Hf O O O O O O Ba Mg Mg O Ba O Mg O Mg Mg O O O Mg", "tags": "0111101011101010110111000111001100110100100001010011111111011110001000012122112121212112222112111121222122111121111221221211222222122112121121211111111111111111", "positions_angstrom": [[6.169, 8.598, 8.781], [0.857, 1.803, 13.528], [9.752, 3.11, 10.026], [7.999, 0.893, 11.527], [7.431, 2.742, 16.383], [3.147, 6.063, 7.022], [3.301, 8.679, 14.309], [7.966, 6.501, 6.278], [5.579, 8.283, 10.287], [10.06, 7.841, 12.243], [9.809, 5.915, 16.447], [3.481, 0.656, 8.442], [4.975, 3.933, 10.636], [1.668, 5.991, 7.712], [8.878, 9.359, 15.407], [1.436, 3.488, 6.413], [2.326, 9.91, 11.925], [2.446, 2.136, 13.624], [7.749, 8.847, 8.972], [5.517, 9.81, 15.436], [4.972, 1.052, 10.438], [1.073, 7.284, 11.754], [9.06, 3.06, 6.758], [9.16, 4.525, 7.403], [2.323, 1.757, 8.629], [9.282, 4.342, 10.938], [6.487, 3.732, 11.214], [1.402, 6.097, 10.664], [2.502, 4.258, 5.4], [5.231, 5.897, 5.622], [9.13, 8.118, 9.465], [6.44, 4.159, 12.753], [0.892, 1.212, 9.151], [1.892, 6.64, 9.192], [6.297, 8.682, 11.713], [4.932, 8.773, 14.358], [6.396, 6.218, 6.766], [2.384, 9.764, 13.533], [6.425, 4.864, 7.703], [9.197, 1.808, 7.792], [9.64, 7.023, 13.593], [5.918, 7.503, 7.621], [6.14, 3.351, 7.126], [2.119, 2.193, 7.077], [5.834, 2.175, 8.196], [2.774, 2.946, 9.621], [3.899, 4.96, 6.049], [5.168, 9.341, 12.788], [10.445, 3.09, 5.818], [4.702, 3.563, 6.377], [10.095, 9.452, 12.466], [3.131, 2.631, 12.188], [2.56, 5.051, 11.208], [9.166, 4.215, 12.553], [6.872, 7.485, 12.512], [3.393, 3.665, 10.923], [7.688, 4.704, 10.55], [9.23, 0.725, 10.423], [7.493, 2.953, 6.243], [10.49, 5.339, 10.565], [9.016, 7.542, 11.031], [10.435, 8.996, 9.386], [3.248, 0.697, 13.84], [9.209, 6.753, 8.61], [0.376, 6.528, 6.791], [5.028, 0.92, 8.86], [7.22, 10.007, 11.48], [9.854, 1.72, 9.274], [5.696, 10.062, 8.36], [9.309, 6.097, 7.161], [1.32, 4.409, 7.772], [6.254, 6.33, 15.623], [7.42, 10.178, 21.783], [5.762, 1.113, 19.269], [2.167, 2.442, 23.548], [5.671, 3.814, 22.073], [8.676, 3.042, 15.422], [10.472, 8.856, 17.749], [3.922, 6.397, 23.176], [2.147, 8.542, 19.821], [2.17, 3.812, 22.075], [5.648, 10.334, 17.389], [9.17, 9.064, 22.076], [4.317, 8.916, 17.815], [5.673, 5.252, 23.599], [7.432, 2.261, 19.403], [0.255, 7.78, 19.445], [7.419, 7.652, 21.591], [0.422, 6.399, 23.176], [0.417, 7.651, 21.591], [9.17, 7.693, 23.549], [5.667, 8.946, 20.052], [9.944, 0.288, 14.276], [5.672, 0.002, 23.598], [0.514, 2.265, 19.474], [4.179, 1.216, 17.27], [7.403, 9.404, 18.021], [9.151, 3.63, 19.896], [2.167, 7.692, 23.551], [1.108, 9.694, 14.479], [2.169, 9.063, 22.077], [7.422, 6.399, 23.175], [3.915, 7.651, 21.592], [6.153, 2.724, 15.419], [0.42, 1.149, 23.173], [0.42, 10.176, 21.785], [9.138, 10.327, 17.43], [8.835, 6.56, 19.168], [2.087, 1.08, 19.115], [3.587, 6.039, 18.649], [0.416, 2.4, 21.589], [5.942, 6.559, 19.32], [0.518, 3.527, 17.904], [9.567, 4.967, 18.244], [7.402, 7.965, 19.457], [9.17, 0.002, 23.599], [3.914, 2.4, 21.59], [5.294, 4.976, 18.373], [0.422, 4.928, 21.786], [2.171, 0.001, 23.6], [2.205, 3.486, 20.013], [5.668, 2.444, 23.544], [0.745, 5.958, 18.836], [4.056, 7.807, 19.448], [2.173, 5.251, 23.6], [3.921, 1.15, 23.174], [9.168, 2.444, 23.545], [3.921, 4.927, 21.785], [5.668, 7.693, 23.547], [9.171, 3.814, 22.073], [8.472, 1.216, 13.068], [7.421, 1.15, 23.172], [3.92, 10.176, 21.786], [9.274, 1.154, 19.061], [3.801, 3.588, 17.903], [5.67, 9.064, 22.074], [3.859, 2.077, 19.266], [7.416, 2.403, 21.588], [5.735, 3.61, 19.862], [8.822, 7.309, 15.475], [9.172, 5.252, 23.599], [9.156, 8.942, 20.038], [7.421, 4.929, 21.783], [7.155, 7.213, 16.665], [7.52, 5.846, 14.701], [7.446, 1.301, 17.199], [0.284, 4.267, 14.66], [7.634, 3.001, 13.743], [2.177, 4.704, 18.497], [2.784, 3.126, 14.825], [2.166, 10.054, 16.897], [7.164, 2.233, 11.124], [4.1, 0.387, 11.892], [10.279, 0.874, 16.175], [7.658, 5.801, 12.741], [0.656, 10.01, 10.791], [5.29, 7.253, 14.725], [7.465, 3.737, 17.768], [5.404, 5.197, 16.376], [4.298, 2.885, 16.047]]}, "structure_after_r2SCAN": {"cell_angstrom": [10.5, 10.5, 29.0], "elements": "Si O O Si Si O O O O Si O O O Si O Si O Si O O O O Si O Si Si Si Si O O Si O O O Si Si Si Si O O O O Si O O O Si O O O O O O O O Si O O O O O O O O O Si O Si O Si O Si O O O Hf O O Hf O Hf Hf Hf O O Hf Hf O Hf O O O Hf O Hf O O O O O Hf Hf O O Hf O Hf O O O O O O Hf Hf O O Hf O O O O O Hf O Hf O O O Hf O Hf O O O Hf Hf O O Hf O O O O O O Ba Mg Mg O Ba O Mg O Mg Mg O O O Mg", "tags": "0111101011101010110111000111001100110100100001010011111111011110001000012122112121212112222112111121222122111121111221221211222222122112121121211111111111111111", "positions_angstrom": [[6.169, 8.598, 8.781], [0.902, 1.963, 13.487], [9.776, 3.128, 9.996], [7.988, 0.98, 11.489], [7.612, 2.88, 16.213], [3.147, 6.063, 7.022], [3.308, 8.809, 14.295], [7.966, 6.501, 6.278], [5.598, 8.276, 10.287], [10.099, 7.916, 12.199], [9.861, 6.125, 16.272], [3.481, 0.656, 8.442], [4.99, 3.994, 10.522], [1.668, 5.991, 7.712], [8.918, 9.501, 15.333], [1.436, 3.488, 6.413], [2.342, 10.023, 11.886], [2.491, 2.259, 13.591], [7.749, 8.847, 8.972], [5.615, 9.929, 15.287], [4.991, 1.102, 10.424], [1.108, 7.322, 11.73], [9.06, 3.06, 6.758], [9.16, 4.525, 7.403], [2.323, 1.757, 8.629], [9.292, 4.389, 10.857], [6.502, 3.825, 11.113], [1.429, 6.117, 10.662], [2.502, 4.258, 5.4], [5.231, 5.897, 5.622], [9.133, 8.124, 9.455], [6.446, 4.309, 12.631], [0.892, 1.212, 9.151], [1.892, 6.64, 9.192], [6.285, 8.796, 11.689], [4.942, 8.881, 14.282], [6.396, 6.218, 6.766], [2.384, 9.87, 13.491], [6.425, 4.864, 7.703], [9.197, 1.808, 7.792], [9.695, 7.107, 13.549], [5.918, 7.503, 7.621], [6.14, 3.351, 7.126], [2.119, 2.193, 7.077], [5.834, 2.175, 8.196], [2.765, 2.963, 9.604], [3.899, 4.96, 6.049], [5.108, 9.428, 12.704], [10.445, 3.09, 5.818], [4.702, 3.563, 6.377], [10.12, 9.52, 12.384], [3.222, 2.655, 12.138], [2.584, 5.071, 11.213], [9.15, 4.309, 12.468], [6.952, 7.693, 12.56], [3.427, 3.704, 10.872], [7.714, 4.771, 10.429], [9.211, 0.744, 10.397], [7.493, 2.953, 6.243], [10.53, 5.355, 10.529], [9.035, 7.53, 11.019], [10.434, 9.006, 9.374], [3.243, 0.801, 13.837], [9.209, 6.753, 8.61], [0.376, 6.528, 6.791], [5.028, 0.92, 8.86], [7.171, 10.124, 11.421], [9.854, 1.72, 9.274], [5.696, 10.062, 8.36], [9.309, 6.097, 7.161], [1.32, 4.409, 7.772], [6.254, 6.372, 15.441], [7.56, 10.416, 21.567], [5.912, 1.328, 19.111], [2.307, 2.68, 23.332], [5.811, 4.052, 21.857], [8.864, 3.154, 15.252], [10.669, 9.014, 17.557], [4.062, 6.635, 22.96], [2.283, 8.754, 19.626], [2.31, 4.05, 21.859], [5.773, 10.536, 17.225], [9.31, 9.302, 21.86], [4.418, 9.147, 17.637], [5.813, 5.49, 23.383], [7.576, 2.469, 19.208], [0.4, 7.971, 19.248], [7.559, 7.89, 21.376], [0.562, 6.637, 22.96], [0.558, 7.889, 21.375], [9.31, 7.931, 23.333], [5.806, 9.169, 19.829], [9.966, 0.445, 14.247], [5.812, 0.24, 23.382], [0.666, 2.503, 19.269], [4.347, 1.444, 17.097], [7.508, 9.503, 17.778], [9.298, 3.863, 19.694], [2.308, 7.93, 23.335], [1.096, 9.809, 14.41], [2.31, 9.301, 21.861], [7.562, 6.636, 22.959], [4.055, 7.889, 21.376], [6.341, 2.84, 15.237], [0.561, 1.387, 22.957], [0.56, 10.414, 21.569], [9.273, 10.447, 17.414], [8.982, 6.758, 18.994], [2.232, 1.312, 18.946], [3.732, 6.284, 18.349], [0.557, 2.638, 21.373], [6.024, 6.733, 19.239], [0.657, 3.743, 17.682], [9.708, 5.169, 18.058], [7.508, 8.117, 19.26], [9.31, 0.24, 23.383], [4.054, 2.638, 21.374], [5.44, 5.195, 18.168], [0.562, 5.166, 21.57], [2.311, 0.239, 23.384], [2.331, 3.736, 19.803], [5.808, 2.682, 23.328], [0.888, 6.161, 18.625], [4.184, 8.011, 19.243], [2.313, 5.488, 23.385], [4.061, 1.388, 22.958], [9.308, 2.682, 23.329], [4.061, 5.165, 21.57], [5.808, 7.931, 23.331], [9.311, 4.052, 21.857], [8.497, 1.318, 13.001], [7.561, 1.388, 22.956], [4.06, 10.414, 21.57], [9.416, 1.374, 18.945], [3.953, 3.804, 17.757], [5.81, 9.302, 21.859], [4.015, 2.299, 19.092], [7.556, 2.641, 21.373], [5.867, 3.84, 19.654], [8.788, 7.464, 15.352], [9.312, 5.49, 23.383], [9.274, 9.18, 19.781], [7.562, 5.167, 21.567], [7.111, 7.188, 16.582], [7.538, 5.947, 14.539], [7.601, 1.468, 17.076], [0.397, 4.536, 14.479], [7.723, 3.18, 13.612], [2.326, 4.926, 18.258], [2.881, 3.301, 14.725], [2.292, 10.308, 16.744], [7.179, 2.329, 11.06], [4.086, 0.551, 11.897], [10.363, 1.001, 16.129], [7.68, 5.952, 12.577], [0.689, 10.06, 10.742], [5.269, 7.347, 14.627], [7.611, 3.925, 17.556], [5.399, 5.198, 16.122], [4.489, 3.177, 15.871]]}, "run_times": ["melt and quench of 2 cells with the learned potential PET-MAD, 64 runs (160 atoms): 1,922 to 4,741 s each on 4 vCPUs (AMD EPYC, Intel Xeon).", "r²SCAN relaxation, 128 runs (160 atoms): 96 to 1,049 s each on 16 vCPUs (AMD EPYC, Intel Xeon).", "HSE06 single point, 4 runs (160 atoms): 416 to 700 s each on 16 vCPUs (AMD EPYC, Intel Xeon)."]}